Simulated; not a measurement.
{"formula": "MgCrSi2O6", "space_group": "P2_1/c", "property": "refractive index and optical absorption", "method": {"name": "r²SCAN+U by independent particles, moved to HSE06's gap, without excitons, local fields, phonons or spin–orbit coupling", "program": "dft", "known_error": "We have no test on magnets, and in our tests on 54 other crystals with direct gaps over 1.2 eV, it missed the refractive index measured below the gap by 3% on average."}, "notes": ["In a magnet one shift for all transitions is crude, and those within an ion's own shell, which colour many such crystals, are missing.", "The onsets share the error of HSE06's gap. In our tests on 44 magnetic insulators of 3d metals, HSE06 missed the measured gap, mostly an edge of absorption, by 0.7 eV on average, and was usually too wide.", "The remaining notes are on the crystal's structure and ground state.", "In our tests on oxides, the gap in r²SCAN with a U missed measured ones by 0.5 eV on average, and was about as often too wide as too narrow.", "r²SCAN+U can choose the wrong magnetic order, or give one to a crystal that really has none."], "caution": "Some of these results are doubtful; see the notes after them.", "values": {"refractive_index_at_long_wavelengths": 1.69, "electronic_permittivity": 2.86, "refractive_index_at_589_nm": 1.71, "refractive_index_at_589_nm_by_polarisation": {"at 39° from c": 1.7, "at 27° from a": 1.71, "along b": 1.72}, "birefringence_at_long_wavelengths": 0.011, "birefringence_at_589_nm": 0.012, "abbe_number": 47, "onset_of_direct_absorption_at_1_per_μm_eV": 3.34, "onset_above_band_gap_eV": 0.07, "onset_of_direct_absorption_at_10_per_μm_eV": 6.55, "direct_absorption_at_589_nm_per_μm": 0, "efficiency_of_an_ideal_solar_cell_0.5_μm_thick_by_direct_absorption_percent": 1.1}, "structure": {"cell": {"a": 9.381, "b": 9.25, "c": 5.179, "beta": 101.85}, "sites": [["Mg", "4e", 0.2524, -0.0102, 0.0403], ["Cr", "4e", 0.2537, 0.1499, 0.534], ["Si", "4e", 0.0367, 0.6634, 0.7305], ["Si", "4e", 0.44, 0.6605, 0.1624], ["O", "4e", 0.0985, 0.726, 0.476], ["O", "4e", 0.1095, 0.5084, 0.7734], ["O", "4e", 0.1416, 0.1672, 0.8314], ["O", "4e", 0.3478, 0.5274, 0.238], ["O", "4e", 0.3863, 0.1328, 0.266], ["O", "4e", 0.3973, 0.7002, 0.8402]], "relaxed_in": "r²SCAN+U (U = 1 eV on Cr)", "starting_structure": "a calculated one from the Materials Project"}, "ground_state": {"method": "r²SCAN+U", "program": "dft", "energy_above_hull_meV_per_atom": 74, "magnetic_order": "antiferromagnetic"}, "notes_on_the_results": {"notes": ["Every transition is moved up by 1.26 eV, which makes the least direct gap 3.27 eV, as in HSE06. That is also its band gap.", "The transition across r²SCAN+U's least direct gap, at Γ, is forbidden or nearly so: its Kane energy 2|p|²/m is under 0.01 eV. No transition at that point up to 3.0 eV higher has a mean Kane energy of 1 eV.", "Some polarisation reaches 1 per μm at 3.33 eV, but from 3.51 to 4.10 eV none does, and only at 4.80 eV do they all. The first polarisation lies at 43° from a and the last at 33° from c, 88° apart. In between, the strongest absorption falls back to 0.10 per μm, at 3.54 eV.", "Up to 10 eV, the mean ε₂, smoothed by 0.1 eV, has peaks of 0.22 at 3.4 eV, 0.25 at 5.4 eV and 2.1 at 9.5 eV.", "A weaker band lies below the main absorption, and the onset at 1 per μm may be either's.", "The remaining notes are on the crystal's structure and ground state.", "The crystal's relaxation moved far from the starting structure.", "Another structure of this formula, one from the Materials Project in space group Pbca, lies 36 meV per atom below the crystal.", "The lowest calculated mixture of competing phases rests on the fitted energy of Cr, with which that metal's compounds are usually off by 0.1 eV for each of its atoms, and seldom by over 0.3. Alloys and other metal-rich compounds of Cr are left out in r²SCAN+U, and one of them might lower the mixture."]}, "run_times": {"this_property": ["HSE06 single point with band energies (40 atoms, 20 k-points, bands at 10 k-points, spin-polarised): 2.1 min on 16 vCPUs (Intel Xeon).", "r²SCAN+U single point with independent-particle optics (40 atoms, 84 k-points, 259 bands, k·p interpolation between the k-points, spin-polarised): 5.2 min on 16 vCPUs (Intel Xeon).", "r²SCAN+U single point with independent-particle optics (40 atoms, 84 k-points, 1 k-point for the optics, 74 empty bands, spin-polarised): 3.6 min on 16 vCPUs (Intel Xeon).", "Together these used 2.9 vCPU-hours."]}}